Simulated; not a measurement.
{"fragment": "SiI3OCH3", "formula": "SiCH3OI3", "face": "NbSi₂(10-12)", "about": "Part of a network of reactions for the thermal atomic layer deposition of NbSi2 on itself. The slab was cut from the crystal at rev-vdW-DF2's lattice (a = 4.810, c = 6.607 Å), and is 7.6 Å thick, with its lowest 52% of atoms held and Si outermost. In rev-vdW-DF2 it had the lowest surface energy, by only 1 to 3%, of 24 endings of 6 low-index faces that aren't polar, each in its smallest cell, at chemical potentials midway between those of the film's equilibria with its two neighbouring solids. In rev-vdW-DF2's tests of this slab with Cl, CO and an adatom, a finer k-mesh than the energies' moved an energy of adsorption by up to 0.006 eV (0.5%), a wider cell (where the site was the same) by 0.01 eV (1.0%), and more held layers by 0.03 eV (2.5%), where the percentages are of those energies' mean size.", "method": "Plane-wave PAW DFT. rev-vdW-DF2 made the structures and vibrations, from starts that learned potentials proposed, and r²SCAN+rVV10, optB88-vdW and RPBE are single points on those structures. optB88-vdW is close kin to rev-vdW-DF2, so their agreement shows little, and RPBE has no dispersion, so it binds large fragments too weakly. A star marks what is adsorbed. Each fragment is alone in its cell on a clean face, where a film that grows is crowded and rough. Energies are electronic, with no zero-point energy unless they say so. The slab is Nb27Si60, with its lowest 45 atoms held, in a cell of 1.53 nm² by 27.5 Å, with a dipole correction. Its k-mesh is 2×2 shifted for structures and 3×3 shifted for energies, which are extrapolated from a Gaussian smearing of 0.2 eV. Each energy had a search for lower electronic states. rev-vdW-DF2's also tested for a magnet, and the other methods have spin only where it found one. Free molecules and solids were relaxed in rev-vdW-DF2 too, in cells and meshes of their own, and each method has one cutoff for them and the slab. Atoms count as bonded within 1.22 times the sum of their covalent radii plus 0.1 Å, and hollows of different stacking aren't told apart. Wavenumbers are with the slab held still, so by the reduced mass the stretch of a bond to one of its atoms is too low, by up to about half where that atom is much the lighter.", "search": "The learned potential PET-MAD relaxed 112 starts, which were made by bringing the free molecule down onto the face, so a form that lies behind a barrier isn't among them. It then tried 96 changes to the lowest. Another learned potential relaxed 144 more starts. DFT relaxed 5 of the proposed structures.", "known_errors": ["Against 9 binding energies of H, O and small molecules on Ru, Rh and Ir, derived from measurements, the mean absolute error was 0.33 eV (29% of the mean size) in rev-vdW-DF2, 0.49 (43%) in r²SCAN+rVV10, 0.33 (29%) in optB88-vdW and 0.29 (25%) in RPBE. In rev-vdW-DF2, all of them were too strong. RPBE's error is mostly that of NH₃ and two alkanes, which it binds too weakly or not at all. In rev-vdW-DF2, 7 differences between them of over 0.2 eV (0.61 on average) were 25% off, and 100% had the right sign. So rev-vdW-DF2 missed our pass mark (0.2 eV and 25%, with differences under 50% off and 85% right in sign). Trends between faces are barely tested. No measured case had a halogen, a precursor or a large ligand, or was on Mo or a compound.", "A random 75 early fragments were searched again, about three times as hard and from another seed. In rev-vdW-DF2 that found a state over 0.1 eV lower (3% of a mean formation energy) in 6 of them, by at most 0.8 eV. The larger ones among them had had about 50 to 65 starts on PET-MAD, where later ones have 112."], "first_starts_that_became_something_else_on_PET-MAD": {"SiI2OCH3* + I*": 3, "SiIOCH3* + 2 I*": 1}, "adsorption_energy_eV": {"reaction": "SiI3OCH3(g) → SiI3OCH3*", "rev-vdW-DF2": -0.82, "r²SCAN+rVV10": -0.81, "optB88-vdW": -0.89, "RPBE": 0.33, "range": "1.22 eV, 171% of their mean size (0.08 eV without RPBE)", "signs": "differ, but only by RPBE's"}, "formation_energy_eV": {"reaction": "CH4(g) + H2O(g) + SiH4(g) + 3 HI(g) → SiI3OCH3* + 5 H2(g)", "rev-vdW-DF2": -2.58, "r²SCAN+rVV10": -2.6, "optB88-vdW": -2.78, "RPBE": -0.83, "range": "1.95 eV, 89% of their mean size (0.20 eV without RPBE)", "signs": "agree"}, "desorption": {"about": "Whole, by detailed balance with an ideal gas, assuming that every collision sticks with no barrier, on 15 sites a nm². It may react sooner. The adsorbate's atoms vibrate harmonically on a rigid slab, with imaginary modes and those under 50 cm⁻¹ raised to that, which understates the entropy of what is loosely bound.", "°C": [200, 300, 400], "rev-vdW-DF2_zero_point_change_on_adsorbing_eV": 0.01, "free_energy_of_adsorption_at_10_Pa_eV": {"rev-vdW-DF2": [0.61, 0.9, 1.18], "r²SCAN+rVV10": [0.62, 0.9, 1.18], "optB88-vdW": [0.54, 0.83, 1.11]}, "log10_rate_constant_per_s": {"rev-vdW-DF2": [10.1, 11.4, 12.3], "r²SCAN+rVV10": [10.1, 11.5, 12.4], "optB88-vdW": [9.3, 10.8, 11.8], "range": [0.8, 0.7, 0.6]}, "unbound_at_this_structure_or_too_weakly_bound_for_a_rate_in": ["RPBE"]}, "in_rev-vdW-DF2": {"bonded": "I to 1 Nb", "bonds_to_the_slab_Å": {"I9–Nb(s)": [3.06]}, "own_bonds_Å": {"C1–H2": 1.1, "C1–H3": 1.1, "C1–H4": 1.1, "C1–O5": 1.44, "O5–Si6": 1.64, "Si6–I7": 2.46, "Si6–I8": 2.45, "Si6–I9": 2.55}, "bader_charge_e": -0.03, "bader_charges_e": {"C1": 0.46, "H2": 0.04, "H3": 0.02, "H4": 0.03, "O5": -1.35, "Si6": 1.97, "I7": -0.44, "I8": -0.4, "I9": -0.35}, "work_function_eV": {"clean": 4.98, "with_it": 4.46}, "d_band_centre_of_the_bonded_atoms_when_clean_eV": 0.64, "largest_move_of_a_slab_atom_Å": 0.12, "wavenumbers_cm-1": "13 17 22 33 35 42 66 87 89 93 117 123 191 202 264 359 431 735 1040 1135 1152 1424 1438 1439 2926 3003 3035", "poses_and_their_eV_above_it_on_the_structures_mesh": [["I to 1 Nb", 0.0], ["I to 1 Nb (×2)", 0.01], ["I to 1 Nb", 0.05], ["I to 1 Nb", 0.11]], "structure_Å": "C1 0.00 0.00 3.11; H2 0.76 -0.60 2.59; H3 -0.05 1.01 2.67; H4 0.25 0.07 4.18; O5 -1.26 -0.68 2.95; Si6 -2.71 -0.18 3.51; I7 -2.60 0.28 5.93; I8 -4.32 -1.88 2.81; I9 -3.30 2.00 2.35; Nb(s) -3.45 1.40 -0.65"}, "run_times": ["a search for a fragment's poses with the learned potential PET-MAD (96 atoms): 661 s on 16 vCPUs (AMD EPYC).", "relaxations with a learned potential, and not DFT (96 atoms): 28 s on one shared H100.", "rev-vdW-DF2 relaxation of a slab, 6 runs (87 to 96 atoms): 33 to 804 s each on 16 vCPUs (AMD EPYC, Intel Xeon).", "rev-vdW-DF2 single point on a slab, with a search for lower electronic states, 4 runs (87 to 96 atoms): 26 to 655 s each on 16 vCPUs (AMD EPYC, Intel Xeon).", "r²SCAN+rVV10 single point on a slab, with a search for lower electronic states, 2 runs (87 to 96 atoms): 160 to 167 s each on 16 vCPUs (AMD EPYC).", "optB88-vdW single point on a slab, with a search for lower electronic states, 2 runs (87 to 96 atoms): 60 to 63 s each on 16 vCPUs (AMD EPYC).", "RPBE single point on a slab, with a search for lower electronic states, 2 runs (87 to 96 atoms): 49 to 261 s each on 16 vCPUs (AMD EPYC, Intel Xeon).", "rev-vdW-DF2 force constants of an adsorbate by finite differences in the DFT code, 2 runs (96 atoms): 388 to 1,290 s each on 16 vCPUs (AMD EPYC, Intel Xeon)."]}